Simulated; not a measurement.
{"formula": "La4PdAu3", "space_group": "Pmm2", "property": "optical response and colour of a metal", "method": {"name": "r²SCAN", "program": "dft", "known_error": "In our tests on 21 metals, its reflectance near 633 nm missed the measured one by 4 percentage points in the median, but by 19 to 28 in copper, TiN and AuAl₂, and in an earlier test by 38 in VN."}, "notes": ["The spectrum is that of independent particles, without local fields or spin–orbit coupling. The free electrons' damping isn't calculated, but taken as 0.1 eV. The transitions between bands are smeared by 0.1 eV, and their lifetimes, which would smooth peaks and dips, are left out.", "A reflectance is a flat surface's at normal incidence, and the colour is that of its mirror reflection in daylight. They and ε are means over polarisations. The film is free-standing and has that mean ε, and the sunlight is AM1.5G. The sphere is far smaller than the wavelength, and a value for a range is a mean over photon energy.", "r²SCAN puts the filled d bands of Au too high, so any transitions from them begin too low, in a true metal by some tenths of an eV. r²SCAN misplaces the f levels of La, so the transitions from or to them are unreliable.", "The lowest plasmon is taken as the first energy at which ε₁ rises through zero with an ε₂ under 2, or under 5 if that zero is sharp. The strongest peak of energy loss can lie far higher. Over 8 eV ε₁ often grazes zero, so the plasmon can be many eV wide, and another zero could have counted. Its energy hasn't been tested against measurement."], "values": {"unscreened_plasma_energy_of_free_electrons_eV": 3.88, "least_unscreened_plasma_energy_over_polarisations_eV": 3.48, "polarisation_of_plasmon_and_onset": "along b", "lowest_plasmon_eV": 11.74, "interband_onset_eV": null, "reflectance_percent": {"450 nm": 40, "550 nm": 53, "633 nm": 59, "650 nm": 60}, "permittivity_at_633_nm": {"ε1": -6.7, "ε2": 12}, "interband_ε2": {"0.5 eV": 63, "0.75 eV": 41, "1 eV": 29, "1.25 eV": 24, "1.5 eV": 19, "2 eV": 11, "3 eV": 7.5, "5 eV": 5.9}, "plasmonic_quality_−ε1/ε2_at_633_nm": 0.55, "colour_CIELAB": {"L*": 78, "a*": 1, "b*": 14, "C*": 14}, "sunlight_absorbed_by_an_opaque_piece_percent": 40, "daylight_through_a_10_nm_film_percent": 40, "width_of_hyperbolic_range_eV": 0.0, "absorption_of_a_small_sphere_in_water_um2_per_um3": {"400 to 700 nm": 27, "700 to 1350 nm": 6.3}, "mean_interband_ε2_from_800_to_2500_nm": 33}, "structure": {"cell": {"a": 3.987, "b": 4.766, "c": 11.456}, "sites": [["La", "1a", 0, 0, 0], ["La", "1b", 0, 0.5, 0.277], ["La", "1c", 0.5, 0, 0.5118], ["La", "1d", 0.5, 0.5, 0.7757], ["Pd", "1a", 0, 0, 0.7287], ["Au", "1b", 0, 0.5, 0.5563], ["Au", "1c", 0.5, 0, 0.2291], ["Au", "1d", 0.5, 0.5, 0.0528]], "relaxed_in": "r²SCAN", "starting_structure": "a calculated one from the Alexandria database"}, "ground_state": {"method": "r²SCAN", "program": "dft", "energy_above_hull_meV_per_atom": 4, "magnetic_order": "none"}, "notes_on_the_results": {"notes": ["The free electrons' plasma energy is 3.88 eV (3.9 along a, 4.2 along b and 3.5 along c). The plasmon is given for light polarised along b, where the crystal conducts best. That polarisation's ε₁ first rises through zero at 2.61 eV, but with an ε₂ of 7.7 that is too damped to count as a plasmon. The lowest zero that is sharp, or has little loss, is the plasmon at 11.74 eV.", "For light polarised along b, the ε₂ of the transitions between bands is already over 1 at 0.3 eV, the lowest energy that is looked at, so no onset is given. A clear window, in which it stays under 1 just above the plasmon, is looked for only where the plasmon lies under 5 eV.", "At 633 nm, by axis, ε is −8.6 + 11i along a, −3.0 + 11i along b and −8.4 + 14i along c. Depending on the polarisation, it reflects 64% along a, 50% along b and 63% along c, a contrast of 14 points.", "The absorption of a small sphere of it in water has no strong, clear peak between 0.5 and 5 eV, but rises to 63 μm² per μm³ by 5 eV. The sphere's plasmon needs ε₁ near −3.5 and a small ε₂.", "From 2.61 eV to 3.61 eV, ε₁ is negative for one polarisation and positive for another, and that is the widest of several such stretches. But to count as hyperbolic it has to be larger in size than ε₂ in both, and no such range is 0.05 eV wide. Within that stretch it comes nearest at 3.36 eV, where ε is −1.7 + 6.8i along a, 2.2 + 8.1i along b and 0.26 + 7.9i along c."]}, "run_times": {"this_property": ["r²SCAN single point with independent-particle optics (8 atoms, 288 k-points, 144-point k-mesh for the optics, 176 bands, k·p interpolation between the k-points): 2.6 min on 4 vCPUs (AMD EPYC)."]}}